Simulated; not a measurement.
{"formula": "Tl2Cu3(SeO3)6", "space_group": "P-1", "property": "orbital make-up of the electronic states", "method": {"name": "r²SCAN+U (U = 3 eV on Cu), with Löwdin's projections of the states", "program": "our DFT code", "known_error": "In our tests on eleven compounds of Cr to Ni, VASP's U, which acts on other orbitals than our DFT code's, gave the d states 1 to 9 points more of the valence edge, in one made the lowest empty state another band's, and moved the d states' centre up by up to 0.4 eV and the anion's p down by up to 0.6 in the five where those were compared, while another choice of orbitals often changes a share by 10 to 60% of itself."}, "notes": ["Our DFT code projects the states on free atoms' orbitals, made orthogonal by Löwdin's method, and our own script averages over energy, so counts and shares are approximate.", "A shell's centre is the mean energy of the middle 80% of its filled states, over all its element's atoms, and its marks are the means around their 10% and 90% points. Its count includes its share of the bonds, so a formally empty shell has one too.", "What a shell has below the lowest energy that is counted, as in the 2s bands of N, O and F, is left out, so its count can be short.", "Energies are from the valence-band top, and states are counted down to −12 eV, or −17 for Tl 6s. A shell may have gaps between its marks, so its centre is a mean and needn't be a level. Weight in a distant band can pull a mark far out, and the centre too.", "The U lowers the filled states of the shell that it acts on and raises the empty ones, so these figures depend on its size.", "The shares of the highest filled and the lowest empty state are means over any states that are degenerate with them. Those within 0.3 eV can differ, since a flatter band nearby can outweigh that state.", "The rest of the states lies in shells that aren't named, such as most elements' outer s, or in no orbital, as between the atoms. Most metals' empty p shells aren't projected on, so their neighbours' counts and shares take in part of that weight.", "These states are calculated without spin–orbit coupling, which would split Se 4p and Tl 6p.", "The remaining notes are on the crystal's structure and ground state.", "In our tests on ten oxides and oxychlorides of divalent Cu, the gap in r²SCAN with a U missed measured ones by 0.4 eV on average, and was from 1.0 too narrow to 0.4 too wide.", "r²SCAN+U can choose the wrong magnetic order, or give one to a crystal that really has none.", "Where Cu is beyond divalent, the gap and the moments can be false: r²SCAN with a U gave both to LaCuO₃, whose films are paramagnetic metals (Wang et al., arXiv:2504.07369, 2025)."], "caution": "The crystal's structure or ground state is in some doubt; see the notes after the results.", "structure": {"cell": {"a": 4.769, "b": 9.694, "c": 10.04, "alpha": 67.35, "beta": 81.8, "gamma": 78.82}, "sites": [["Tl", "2i", 0.443, 0.3157, 0.6789], ["Cu", "1a", 0, 0, 0], ["Cu", "2i", 0.2057, 0.5295, 0.0878], ["Se", "2i", 0.0891, 0.0773, 0.648], ["Se", "2i", 0.3088, 0.6461, 0.6763], ["Se", "2i", 0.3791, 0.2138, 0.0375], ["O", "2i", 0.0242, 0.9642, 0.8231], ["O", "2i", 0.0722, 0.7457, 0.3619], ["O", "2i", 0.1063, 0.3595, 0.0404], ["O", "2i", 0.128, 0.4935, 0.73], ["O", "2i", 0.2615, 0.1485, 0.9216], ["O", "2i", 0.371, 0.6977, 0.0946], ["O", "2i", 0.4248, 0.4226, 0.4233], ["O", "2i", 0.4345, 0.1068, 0.6379], ["O", "2i", 0.4772, 0.6207, 0.8237]], "relaxed_in": "r²SCAN+U (U = 3 eV on Cu)", "starting_structure": "a measured one from the Crystallography Open Database"}, "values": {"filled_shells": {"Tl 6s": {"electrons_per_atom": 0.8, "centre_eV": -5.32, "lower_mark_eV": -8.0, "upper_mark_eV": -2.4}, "Tl 6p": {"electrons_per_atom": 0.8, "centre_eV": -3.58, "lower_mark_eV": -7.1, "upper_mark_eV": -1.1}, "Cu 3d": {"electrons_per_atom": 9.2, "centre_eV": -3.22, "lower_mark_eV": -5.4, "upper_mark_eV": -1.2}, "Se 4p": {"electrons_per_atom": 2.1, "centre_eV": -4.74, "lower_mark_eV": -7.0, "upper_mark_eV": -1.4}, "O 2p": {"electrons_per_atom": 4.9, "centre_eV": -2.84, "lower_mark_eV": -6.7, "upper_mark_eV": -0.7}}, "shares_within_0.3_eV_of_the_valence_band_top_percent": {"O 2p": 70, "Cu 3d": 14, "Se 4p": 7, "Tl 6p": 1, "the rest": 8}, "shares_within_0.3_eV_of_the_conduction_band_bottom_percent": {"Cu 3d": 62, "O 2p": 24, "Se 4p": 5, "Tl 6s": 3, "the rest": 7}, "shares_of_the_highest_filled_state_percent": {"O 2p": 69, "Cu 3d": 17, "Se 4p": 6, "Tl 6p": 1, "the rest": 8}, "shares_of_the_lowest_empty_state_percent": {"Cu 3d": 61, "O 2p": 20, "Tl 6s": 6, "Se 4p": 5, "the rest": 8}}, "ground_state": {"method": "r²SCAN+U", "program": "our DFT code", "energy_above_hull_meV_per_atom": 0, "magnetic_order": "antiferromagnetic"}, "notes_on_the_results": {"notes": ["The remaining notes are on the crystal's structure and ground state.", "The electrons with a U may settle in several states, and this is the lowest that a search found in this cell."]}, "run_times": {"this_property": ["Our DFT code, r²SCAN+U single point with density of states (58 atoms, 54 k-points, 240-point k-mesh for the density of states, spin-polarised): 13 min on 16 vCPUs (AMD EPYC)."]}}